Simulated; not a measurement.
{"formula": "BaSrMgBi2", "space_group": "Cmc2_1", "property": "refractive index and optical absorption", "method": {"name": "r²SCAN with spin–orbit coupling, by independent particles, with the shift that would give HSE06's gap without the coupling, and without excitons, local fields or phonons", "program": "dft", "known_error": "In our tests it missed 15 measured gaps of compounds of Tl, Pb or Bi by 0.4 eV on average, mostly too low, and eight refractive indices were 4% too high."}, "notes": ["Each transition is smeared by 0.1 eV, which limits how well an onset is placed.", "The remaining notes are on the crystal's structure and ground state.", "The ground state's two gaps alone don't show whether spin–orbit coupling has inverted the bands.", "Without spin–orbit coupling, the gap in r²SCAN+rVV10 of a compound of Pb, Bi or Po can be far wider than the real one, as it is in PbTe and Bi₂Te₃.", "With spin–orbit coupling a gap in r²SCAN+rVV10 is usually too narrow, unless the bands are inverted, so it needn't be nearer the real one than the gap without."], "caution": "Some of these results are doubtful; see the notes after them.", "values": {"refractive_index_at_long_wavelengths": 3.43, "electronic_permittivity": 11.7, "refractive_index_at_589_nm": 3.93, "refractive_index_at_589_nm_by_polarisation": {"along a": 3.97, "along b": 3.77, "along c": 4.05}, "birefringence_at_long_wavelengths": 0.046, "birefringence_at_589_nm": 0.273, "abbe_number": null, "onset_of_direct_absorption_at_1_per_μm_eV": 0.6, "onset_above_band_gap_eV": 0.22, "onset_of_direct_absorption_at_10_per_μm_eV": 1.59, "direct_absorption_at_589_nm_per_μm": 29, "efficiency_of_an_ideal_solar_cell_0.5_μm_thick_by_direct_absorption_percent": 7.4}, "structure": {"cell": {"a": 4.951, "b": 18.918, "c": 7.881}, "sites": [["Ba", "4a", 0, 0.201, 0], ["Sr", "4a", 0, 0.0228, 0.3029], ["Mg", "4a", 0, 0.4067, 0.1404], ["Bi", "4a", 0, 0.1667, 0.5471], ["Bi", "4a", 0, 0.4382, 0.5183]], "relaxed_in": "r²SCAN+rVV10", "starting_structure": "a guess, made by putting other elements into another crystal's structure, and relaxing or resizing it with learned potentials"}, "ground_state": {"method": "r²SCAN+rVV10", "program": "dft", "energy_above_hull_meV_per_atom": 0, "magnetic_order": "none"}, "notes_on_the_results": {"notes": ["Every transition is moved down by 0.01 eV, which without the coupling would make the least direct gap 0.96 eV, as in HSE06. The coupling narrows r²SCAN's least direct gap by 0.43 eV, to 0.53 eV, which the shift makes 0.53 eV. It narrows r²SCAN's band gap by 0.46 eV, and the same change turns the 0.83 eV in HSE06 into 0.38 eV.", "Some polarisation reaches 1 per μm at 0.53 eV, and at 0.90 eV all of them do, a spread of 0.37 eV. By axis, it is first reached at 0.90 eV along a, 0.62 eV along b and 0.53 eV along c. In between, the strongest absorption falls back to 1.7 per μm, at 0.74 eV.", "Up to 8 eV, the mean ε₂, smoothed, has a peak of 14 at 3.0 eV.", "Light of 589 nm lies above the direct gap, so the index there is the real part of a complex one, which we haven't tested and which can change fast with the wavelength. The mean index doesn't rise from 656 nm to 486, where it is 3.99 and 3.54, so it has no Abbe number.", "Sunlight (AM1.5G) offers 67.2 mA/cm² above the band gap of 0.38 eV, of which a film 500 nm thick on a mirror, with no reflection at its front, absorbs 60.0 by direct transitions. With only the radiative loss of a perfect absorber with that gap, a film's efficiency would be 7.4%.", "Without the coupling, by the same functional and shift, absorption would reach 1 per μm at 1.05 eV, which is 0.22 eV above its band gap of 0.83 eV; the spread between polarisations would be 0.38 eV; at 589 nm the absorption would be 20 per μm and the index 4.24; a film's efficiency would be 22.6%.", "The coupling could be strong enough here to have inverted the bands, which this crystal's symmetry wouldn't show. If it has, this isn't an ordinary insulator's spectrum."]}, "run_times": {"this_property": ["r²SCAN single point, 2 runs (10 atoms): 12 s (36 k-points) and 25 s (135 k-points) on 4 vCPUs (AMD EPYC).", "r²SCAN single point with band energies (10 atoms, 60 k-points, bands at 103 k-points): 20 s on 16 vCPUs (AMD EPYC).", "r²SCAN single point with band energies (10 atoms, 60 k-points, bands at 24 k-points): 30 s on 4 vCPUs (AMD EPYC).", "HSE06 single point with band energies (10 atoms, 48 k-points, bands at 2 k-points): 65 s on 16 vCPUs (AMD EPYC).", "r²SCAN+SOC single point with band energies (10 atoms, 48 k-points, with a search for the band edges over many further k-points): 35 s on 16 vCPUs (AMD EPYC).", "r²SCAN+SOC ground state and band symmetries (10 atoms, 144 k-points): 1.9 min on 16 vCPUs (AMD EPYC).", "r²SCAN+SOC single point with independent-particle optics (10 atoms, 48 k-points, 1,296-point k-mesh for the optics, 166 empty bands): 21 min on 32 vCPUs (AMD EPYC).", "r²SCAN single point with independent-particle optics (10 atoms, 48 k-points, 1,296-point k-mesh for the optics, 83 empty bands): 3.8 min on 16 vCPUs (AMD EPYC).", "r²SCAN single point with independent-particle optics (10 atoms, 120 k-points, 83 empty bands): 11 min on 4 vCPUs (AMD EPYC).", "Together these used 14 vCPU-hours."]}}